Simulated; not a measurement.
{"material": "amorphous Zn₃₃Ga₃₀In₂₃Al₁₄ oxide", "nominal_atomic_percent": {"Al": 6.0, "Ga": 12.85, "In": 9.85, "O": 57.17, "Zn": 14.13}, "how_its_cells_were_made": "The learned potential PET-MAD-S 1.6 cooled 6 melts of about 99 atoms (starting temperature 3000 to 3700 K) at 65 to 82 K/ps, with its pressure corrected to DFT's, to 45% of their starting temperature, and then to 300 K in a few ps. VASP, in r²SCAN+rVV10 without spin, then relaxed each glass's atoms and volume at 0 K. Springs kept the hot anions from pairing. So fast a quench leaves more disorder than a real glass has, and the composition may really crystallise or unmix.", "cell": "Number 3 of 6. One cell's values scatter about the glass's.", "atoms_in_the_cell": {"Al": 5, "Ga": 13, "In": 10, "O": 56, "Zn": 14}, "structure": {"method": "A learned potential's quench, last relaxed in r²SCAN+rVV10 by our DFT code.", "cubic_cell_side_angstrom": 10.784, "positions_angstrom": {"Al": [[4.83, 9.09, 3.92], [8.33, 1.77, 6.13], [5.93, 8.79, 9.83], [0.99, 2.14, 3.23], [2.9, 8.58, 8.75]], "Ga": [[6.61, 0.9, 8.66], [1.69, 10.13, 0.16], [2.37, 10.56, 3.09], [0.87, 7.0, 2.19], [5.02, 7.87, 6.78], [7.29, 7.95, 1.74], [7.29, 7.64, 4.7], [4.54, 4.69, 0.34], [6.36, 5.69, 8.77], [6.46, 4.9, 2.93], [10.64, 4.27, 1.07], [3.67, 0.56, 7.2], [3.5, 3.12, 5.38]], "In": [[9.81, 9.91, 2.59], [0.89, 2.82, 6.55], [9.35, 3.36, 9.03], [0.22, 10.72, 7.72], [8.97, 0.39, 10.39], [8.13, 5.91, 10.77], [10.33, 8.37, 10.07], [10.28, 7.85, 5.26], [1.53, 2.53, 10.38], [3.9, 7.81, 1.23]], "O": [[2.57, 6.6, 2.61], [6.06, 8.75, 8.0], [7.35, 3.41, 2.41], [0.13, 8.28, 3.32], [5.44, 10.57, 3.26], [0.92, 7.27, 0.34], [8.83, 7.82, 0.59], [8.41, 8.05, 6.11], [6.57, 7.11, 9.9], [7.0, 5.82, 4.49], [5.84, 8.65, 5.31], [10.0, 1.45, 6.6], [10.08, 5.83, 5.38], [4.83, 1.19, 8.49], [6.1, 4.43, 10.15], [1.78, 2.99, 4.65], [2.55, 9.45, 1.61], [3.53, 9.43, 7.29], [3.55, 7.08, 5.77], [0.77, 4.48, 10.23], [2.82, 3.82, 6.97], [7.43, 0.53, 7.09], [0.62, 9.09, 6.38], [1.92, 1.09, 7.32], [8.23, 5.34, 8.6], [9.4, 9.68, 8.71], [1.37, 9.35, 9.25], [7.06, 6.15, 1.73], [4.99, 7.59, 3.04], [2.45, 6.94, 8.34], [7.76, 2.06, 9.61], [8.99, 4.04, 0.25], [10.55, 4.14, 7.59], [4.36, 1.47, 5.7], [10.64, 10.09, 0.6], [8.39, 0.46, 1.69], [0.59, 0.35, 3.35], [2.54, 0.78, 10.32], [0.69, 2.72, 1.54], [3.48, 3.21, 0.05], [10.54, 1.59, 9.49], [5.59, 1.65, 0.94], [8.05, 8.61, 3.28], [7.78, 3.47, 6.44], [10.49, 5.55, 2.34], [4.1, 8.83, 9.99], [3.2, 9.57, 4.36], [4.67, 4.39, 4.78], [6.96, 10.34, 9.88], [4.79, 4.43, 2.17], [5.98, 8.92, 0.94], [7.74, 1.23, 4.58], [10.13, 2.79, 3.78], [5.44, 5.94, 7.23], [2.77, 1.54, 2.78], [3.72, 6.21, 10.71]], "Zn": [[1.93, 5.98, 9.97], [6.37, 0.0, 1.58], [4.32, 1.46, 10.31], [3.15, 5.65, 7.11], [10.11, 4.62, 4.0], [9.03, 5.07, 6.77], [3.87, 6.11, 3.95], [4.18, 2.54, 2.04], [5.92, 0.9, 4.72], [8.51, 2.05, 3.03], [7.03, 2.98, 0.51], [7.82, 9.37, 7.41], [6.27, 4.58, 5.89], [2.36, 8.65, 5.81]]}}, "density": {"method": "The volume that VASP's r²SCAN+rVV10 gave after the learned potential's quench.", "known_error": "It was 4% from the measured density (root mean square) in 45 oxide glasses and dense films.", "g_per_cm3": 5.3}, "thermal_conductivity": {"method": "Calculated by the harmonic theory of Allen and Feldman, in r²SCAN+rVV10 without spin, by our plane-wave PAW DFT code. That relaxed the cell's atoms again at its volume, to 0.003 eV/Å, and found its force constants by perturbation theory, at 500 eV and Γ. They were interpolated to 4×4×4 wavevectors, with the long-ranged forces of the Born charges. A mode's diffusivity sums its couplings to the others by the heat flux, and we gave that sum's delta function a Gaussian's standard deviation of 1.1 meV, which is four spacings of the lower half of the modes. The modes have Bose–Einstein statistics, and the structure is frozen at every temperature. Anharmonicity, the long free paths of sound waves, any electrons' heat and a film's interfaces are left out.", "known_error": "It usually reads low, and it failed its check on films. For about 55 bulk oxide glasses at room temperature, it gave a median 0.8 of the measured value, and 0.65 to 1.1 for eight in ten. About a quarter of those were measured as diffusivities, which we multiplied by our own heat capacities. For 19 oxide and nitride films the median was 0.8 too, but that range was 0.5 to 1.6, and it predicted the changes between one laboratory's films no better than assuming none. In–Zn and In–Ga–Zn oxides read 0.45 to 0.75, and no oxide of Hf or Zr could be checked. Other temperatures are nearly unchecked, and the cold values can be much lower still, as Si₃N₄'s was at 100 K.", "at_300_k_w_per_m_k": 0.723, "along_x_y_and_z_at_300_k_w_per_m_k": [0.757, 0.718, 0.695], "by_temperature_w_per_m_k": {"100 K": 0.429, "150 K": 0.549, "200 K": 0.628, "250 K": 0.684, "300 K": 0.723, "400 K": 0.773, "500 K": 0.8, "600 K": 0.816}}, "dielectric_response": {"method": "Perturbation theory in r²SCAN+rVV10 by our DFT code, on a shifted 2×2×2 mesh, with the ions' part from the harmonic modes at Γ. One soft mode can dominate that part in a cell.", "known_error": "These weren't themselves checked against measurements. In 356 oxide cells both constants were a median 2% above those of a method in VASP, whose static constant erred by about 25% against measured oxides. That one was 1.6 to 1.8 times too high for five of nine films with much La or Zr, and only 0.4 to 0.6 of the four highest measured constants, those of Nb₂O₅, SrTa₂O₆, LaLuO₃ and a bismuth borate.", "electronic_dielectric_constant": 3.77, "static_dielectric_constant": 11.1, "mean_born_charges_e": {"Al": 2.77, "Ga": 2.81, "In": 3.11, "O": -1.98, "Zn": 2.09}}, "run_times": ["r²SCAN+rVV10 relaxation, perturbation theory with a field and Allen–Feldman sums in our DFT code (98 atoms): 498 s on 16 vCPUs (AMD EPYC)."]}